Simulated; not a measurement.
{"formula": "Pt", "space_group": "Fm-3m", "property": "relaxed structure and ground state", "method": {"name": "rev-vdW-DF2", "program": "VASP 6.6.1", "in_general": "The crystal is relaxed with density functional theory in VASP, a plane-wave PAW code, using rev-vdW-DF2, a nonlocal van der Waals functional, with spin. DFT starts from a learned potential's guess (PET-MAD or PET-OMat) where that lies near the starting structure, and from the starting structure too where the guess goes far. A few collinear magnetic orders are tried wherever a moment survives, and the relaxation keeps the starting symmetry unless such an order lowers it. All this is at 0 K, for perfectly ordered crystals, without zero-point energy, spin–orbit coupling or a Hubbard U. VASP gives the energies, forces and stresses, and our own optimiser moves the atoms and the cell, with the stress corrected for the finite cutoff."}, "values": {"volume_Å3_per_atom": 15.41, "density_g_per_cm3": 21.02, "formation_energy_eV_per_atom": 0.0, "band_gap_eV": 0.0, "magnetic_order": "none"}, "structure": {"cell": {"a": 3.95}, "sites": [["Pt", "4a", 0, 0, 0]], "relaxed_in": "rev-vdW-DF2", "starting_structure": "a measured one from the Crystallography Open Database", "before_relaxation": {"space_group": "Fm-3m", "cell": {"a": 3.922}, "sites": [["Pt", "4a", 0, 0, 0]]}}, "measured": ["Measured at an unlisted temperature: a = 3.922 Å (Ochi et al., Inorganic Chemistry, 2013; COD 4334349). The relaxed volume is 2.2% larger."], "notes_on_the_results": {"notes": ["Relaxed Pt: space group Fm-3m, 1 atom in the primitive cell, 15.41 Å³ per atom, 21.02 g/cm³", "Neighbours: Pt has 12 Pt at 2.79 Å [cuboctahedron].", "Formation energy: 0.000 eV per atom, from fcc Pt (space group Fm-3m).", "Magnetism: no moments. No lower state came from starting with parallel or opposed spins. The first, coarse run had moments, which died in the relaxation.", "Band gap (rev-vdW-DF2): none, so it is a metal. The density of states at the Fermi level, averaged over about 0.1 eV, is 2.01 per eV per atom."]}, "run_times": {"this_calculation": ["VASP, rev-vdW-DF2 single point, 5 runs (light settings): from 17 s (1 atom, 14×14×14 k-mesh, spin-polarised) to 51 s (1 atom, 7×7×7 k-mesh, spin-polarised) on 16 vCPUs, summing to 2.6 min.", "The learned potential PET-OMat, finite-difference Hessian to precondition DFT's relaxation, 3 runs (1 atom): 7 to 9 s each on 4 vCPUs (AMD EPYC), summing to 24 s.", "VASP, rev-vdW-DF2 relaxation, 3 runs (1 atom, 3 steps): from 39 s (19×19×19 k-mesh) to 53 s (14×14×14 k-mesh, spin-polarised) on 16 vCPUs, summing to 2.2 min.", "VASP, rev-vdW-DF2 single point with band energies (1 atom, 14×14×14 k-mesh, bands at 232 k-points): 23 s on 16 vCPUs (Intel Xeon).", "Together these used 86 vCPU-minutes."]}}